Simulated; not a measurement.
{"step": "CNH2* → NH2* + C*", "face": "δ-Ni₂Si(100)", "about": "Part of a network of reactions for the thermal atomic layer deposition of Ni2Si on itself. The slab was cut from the crystal at rev-vdW-DF2's lattice (a = 5.016, b = 3.715, c = 7.040 Å), and is 6.9 Å thick, with its lowest 44% of atoms held and Ni outermost. In rev-vdW-DF2 it had the lowest surface energy, by only 1 to 3%, of 57 endings of 9 low-index faces that aren't polar, each in its smallest cell, at chemical potentials midway between those of the film's equilibria with its two neighbouring solids. In rev-vdW-DF2's tests of this slab with Cl, CO and an adatom, a finer k-mesh than the energies' moved an energy of adsorption by up to 0.007 eV (0.5%), a wider cell (where the site was the same) by 0.009 eV (0.7%), and more held layers by 0.07 eV (5.0%), where the percentages are of those energies' mean size. The film is taken to be this form of the crystal, though it may grow in another, or be amorphous.", "method": "Plane-wave PAW DFT in our DFT code. rev-vdW-DF2 made the structures and vibrations, from starts that learned potentials proposed, and r²SCAN+rVV10, optB88-vdW and RPBE are single points on those structures. optB88-vdW is close kin to rev-vdW-DF2, so their agreement shows little, and RPBE has no dispersion, so it binds large fragments too weakly. A star marks what is adsorbed. Each fragment is alone in its cell on a clean face, where a film that grows is crowded and rough. Energies are electronic, with no zero-point energy unless they say so. The slab is Ni48Si24, with its lowest 32 atoms held, in a cell of 1.05 nm² by 22.5 Å, with a dipole correction. Its k-mesh is 2×2 shifted for structures and 3×3 for energies, which are extrapolated from a Gaussian smearing of 0.2 eV. Each energy had a search for lower electronic states. rev-vdW-DF2's also tested for a magnet, and the other methods have spin only where it found one. Wavenumbers are with the slab held still, so by the reduced mass the stretch of a bond to one of its atoms is too low, by up to about half where that atom is much the lighter. Reactants and products are each at their lowest found, and apart, from runs that aren't among those timed here. Atoms count as bonded within 1.22 times the sum of their covalent radii plus 0.1 Å, and hollows of different stacking aren't told apart.", "search": "The learned potential PET-MAD began 18 scans and 40 guesses with the bonds half made, and refined the lowest, which it also tried at 24 other places. Another learned potential climbed from 32 copies of the lowest tops. DFT tried 4 of the lowest paths, and a lower one may exist. Moves between sites and conformers are taken to be faster than the step. One calculator jumped between all these structures, which is the likely cause of any warning on its trajectory's energy.", "known_errors": ["Against 15 barriers of small molecules on Ru, Rh, Ir and NiAl, derived from measurements (three are those of functionals that match molecular beams, one of them RPBE), the mean absolute error was 0.41 eV (46% of the mean size) in rev-vdW-DF2, 0.50 (55%) in r²SCAN+rVV10, 0.35 (39%) in optB88-vdW and 0.16 (18%) in RPBE. On average rev-vdW-DF2 put the 7 from the gas 0.56 eV (77%) too low, the 5 splittings on the surface 0.29 eV (31%) too low and the 3 recombinations 0.28 eV (22%) too high. In rev-vdW-DF2, 29 differences between them of over 0.2 eV (0.87 on average) were 58% off, and 86% had the right sign. So rev-vdW-DF2 missed our pass mark (0.2 eV and 25%, with differences under 50% off and 85% right in sign). RPBE met it. Trends between faces are barely tested. No measured case had a halogen, a precursor or a large ligand, or was on Mo or a silicide.", "A random 162 steps were searched again on PET-MAD alone, about three times as hard and from another seed. In rev-vdW-DF2 its top was over 0.1 eV lower (about 14% of a typical barrier) in 24, and that much higher in 11. Only 10 of the lower ones were converged saddles that lead to the products, and those were at most 0.5 eV lower.", "As a test of the program alone, VASP made r²SCAN+rVV10 single points on the same structures for 1099 steps of smaller fragments without spin. Its barriers differed from our DFT code's by a mean 0.004 eV (0.6% of their mean size), and by at most 0.03."], "outcome": "The top is a saddle that was converged on DFT's forces, with a negative curvature along its mode. DFT relaxations from its two sides gave the structures before and after it. Those could stop at 0.05 eV/Å, so either may be a shelf and no true minimum.", "top_above_the_reactants_eV": {"rev-vdW-DF2": 1.32, "r²SCAN+rVV10": 1.45, "optB88-vdW": 1.17, "RPBE": 1.36, "range": "0.28 eV, 21% of their mean size (0.28 eV without RPBE)"}, "reaction_energy_eV": {"rev-vdW-DF2": -0.02, "r²SCAN+rVV10": -0.14, "optB88-vdW": -0.03, "RPBE": -0.03, "range": "0.12 eV, of values near zero (0.12 eV without RPBE)", "signs": "too near zero to tell"}, "rates": {"about": "By transition-state theory, at kT/h over the highest in free energy of the top and the two sides, with no tunnelling, diffusion or count of equivalent paths. Where two fragments meet, a constant is per site, and is to be multiplied by both coverages. The adsorbate's atoms vibrate harmonically on a rigid slab, with imaginary modes and those under 50 cm⁻¹ raised to that, which understates the entropy of what is loosely bound.", "°C": [200, 300, 400], "forward": {"rev-vdW-DF2_zero_point_change_to_the_top_eV": -0.07, "rev-vdW-DF2_prefactor_over_the_top_at_300_°C_per_s": "5.9e+12", "log10_rate_constant_per_s": {"rev-vdW-DF2": [-0.5, 1.8, 3.5], "r²SCAN+rVV10": [-2.0, 0.6, 2.5], "optB88-vdW": [1.0, 3.1, 4.6], "RPBE": [-1.0, 1.5, 3.2], "range": [3.0, 2.5, 2.1], "range_without_RPBE": [3.0, 2.5, 2.1]}}, "backward": {"rev-vdW-DF2_zero_point_change_to_the_top_eV": -0.03, "rev-vdW-DF2_prefactor_over_the_top_at_300_°C_per_s": "6.4e+12", "log10_rate_constant_per_s": {"rev-vdW-DF2": [-1.2, 1.3, 3.0], "r²SCAN+rVV10": [-3.8, -0.9, 1.2], "optB88-vdW": [0.3, 2.5, 4.1], "RPBE": [-1.6, 0.9, 2.7], "range": [4.1, 3.4, 2.9], "range_without_RPBE": [4.1, 3.4, 2.9]}}}, "in_rev-vdW-DF2": {"apart": {"CNH2*": "C to 3 Ni and 1 Si; N to 1 Ni", "C*": "C to 3 Ni and 1 Si", "NH2*": "N to 1 Ni and 1 Si"}, "along_the_path": {"before": {"eV_against_the_top_on_the_structures_mesh": -1.03, "parting_C1–N2_Å": 1.35, "bonded": "C to 3 Ni and 1 Si"}, "top": {"eV_against_the_top_on_the_structures_mesh": 0.0, "parting_C1–N2_Å": 2.13, "bonded": "C to 3 Ni and 1 Si; N to 1 Si"}, "after": {"eV_against_the_top_on_the_structures_mesh": -1.12, "parting_C1–N2_Å": 3.59, "bonded": "C to 3 Ni and 1 Si; N to 1 Ni and 1 Si"}}, "at_the_top": {"bonds_to_the_slab_Å": {"C1–Ni(s)": [1.84, 1.85, 1.91], "C1–Si(s)": [1.93], "N2–Si(s)": [1.84]}, "own_bonds_Å": {"N2–H3": 1.03, "N2–H4": 1.02}, "bader_charge_e": -1.51, "bader_charges_e": {"C1": -0.99, "N2": -1.27, "H3": 0.38, "H4": 0.38}, "work_function_eV": {"clean": 4.95, "with_it": 4.52}, "d_band_centre_of_the_bonded_atoms_when_clean_eV": -1.65, "largest_move_of_a_slab_atom_Å": 0.87, "wavenumbers_cm-1": "288i 181 336 443 504 558 655 683 766 1479 3314 3441", "structure_Å": "C1 0.00 0.00 -0.18; N2 1.68 0.29 1.10; H3 1.72 1.14 1.68; H4 1.67 -0.55 1.68; Ni(s) 0.55 0.66 -1.88; Si(s) -1.34 -1.33 0.20; Ni(s) 0.88 -1.49 -0.81; Ni(s) -1.49 1.02 -0.52; Si(s) 2.64 0.32 -0.48"}}, "notes_on_the_results": {"doubts": ["The top moves an atom of the slab by 0.87 Å, so it doesn't simply lie on the face as that was cut."]}, "run_times": ["a search for a fragment's poses with the learned potential PET-MAD (76 atoms): 172 s on 16 vCPUs (AMD EPYC).", "a search for a step's saddles with the learned potential PET-MAD (76 atoms): 1,047 s on 16 vCPUs (Intel Xeon).", "rev-vdW-DF2 search for a saddle and its ends in our DFT code, with the learned potential PET-MAD choosing the steps, 2 runs (76 atoms): 371 to 779 s each on 16 vCPUs (AMD EPYC).", "rev-vdW-DF2 relaxation of a slab in our DFT code (72 atoms): 23 s on 16 vCPUs (AMD EPYC).", "rev-vdW-DF2 single point on a slab in our DFT code, with a search for lower electronic states, 3 runs (72 to 76 atoms): 21 to 258 s each on 16 vCPUs (AMD EPYC).", "r²SCAN+rVV10 single point on a slab in our DFT code, with a search for lower electronic states, 2 runs (72 to 76 atoms): 89 to 176 s each on 16 vCPUs (AMD EPYC, Intel Xeon).", "optB88-vdW single point on a slab in our DFT code, with a search for lower electronic states, 2 runs (72 to 76 atoms): 32 to 47 s each on 16 vCPUs (AMD EPYC).", "RPBE single point on a slab in our DFT code, with a search for lower electronic states, 2 runs (72 to 76 atoms): 26 to 45 s each on 16 vCPUs (AMD EPYC, Intel Xeon).", "searches for saddles and their ends with a learned potential, and not DFT (76 atoms): 10 s on one shared H100.", "rev-vdW-DF2 force constants of an adsorbate by finite differences in our DFT code (76 atoms): 251 s on 16 vCPUs (AMD EPYC)."]}